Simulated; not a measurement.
{"fragment": "Ti(CH2)(CH3)", "formula": "TiC2H5", "face": "C54-TiSi₂(111)", "about": "Part of a network of reactions for the thermal atomic layer deposition of TiSi2 on itself. The slab was cut from the crystal at rev-vdW-DF2's lattice (a = 4.805, b = 8.267, c = 8.541 Å), and is 6.9 Å thick, with its lowest 42% of atoms held and Si outermost. In rev-vdW-DF2 it had the lowest surface energy of 26 endings of 9 low-index faces that aren't polar, each in its smallest cell, at chemical potentials midway between those of the film's equilibria with its two neighbouring solids. In rev-vdW-DF2's tests of this slab with Cl, CO and an adatom, a finer k-mesh than the energies' moved an energy of adsorption by up to 0.01 eV (1.1%), a wider cell (where the site was the same) by 0.006 eV (0.5%), and more held layers by 0.04 eV (3.5%), where the percentages are of those energies' mean size. The film is taken to be this form of the crystal, though it may grow in another, or be amorphous.", "method": "Plane-wave PAW DFT. rev-vdW-DF2 made the structures and vibrations, from starts that learned potentials proposed, and r²SCAN+rVV10, optB88-vdW and RPBE are single points on those structures. optB88-vdW is close kin to rev-vdW-DF2, so their agreement shows little, and RPBE has no dispersion, so it binds large fragments too weakly. A star marks what is adsorbed. Each fragment is alone in its cell on a clean face, where a film that grows is crowded and rough. Energies are electronic, with no zero-point energy unless they say so. The slab is Ti24Si48, with its lowest 30 atoms held, in a cell of 1.36 nm² by 22.5 Å, with a dipole correction. Its k-mesh is 2×2 shifted for structures and 3×3 for energies, which are extrapolated from a Gaussian smearing of 0.2 eV. Each energy had a search for lower electronic states. rev-vdW-DF2's also tested for a magnet, and the other methods have spin only where it found one. Free molecules and solids were relaxed in rev-vdW-DF2 too, in cells and meshes of their own, and each method has one cutoff for them and the slab. Atoms count as bonded within 1.22 times the sum of their covalent radii plus 0.1 Å, and hollows of different stacking aren't told apart. Wavenumbers are with the slab held still, so by the reduced mass the stretch of a bond to one of its atoms is too low, by up to about half where that atom is much the lighter.", "search": "The learned potential PET-MAD relaxed 112 starts, which were made by docking it at random sites. It then tried 64 changes to the lowest. Another learned potential relaxed 144 more starts. DFT relaxed 5 of the proposed structures.", "known_errors": ["Against 9 binding energies of H, O and small molecules on Ru, Rh and Ir, derived from measurements, the mean absolute error was 0.33 eV (29% of the mean size) in rev-vdW-DF2, 0.49 (43%) in r²SCAN+rVV10, 0.33 (29%) in optB88-vdW and 0.29 (25%) in RPBE. In rev-vdW-DF2, all of them were too strong. RPBE's error is mostly that of NH₃ and two alkanes, which it binds too weakly or not at all. In rev-vdW-DF2, 7 differences between them of over 0.2 eV (0.61 on average) were 25% off, and 100% had the right sign. So rev-vdW-DF2 missed our pass mark (0.2 eV and 25%, with differences under 50% off and 85% right in sign). Trends between faces are barely tested. No measured case had a halogen, a precursor or a large ligand, or was on Mo or a compound.", "In all 26 whole reactions that were checked against tabulated enthalpies (of metal halides, carbonyls and RuO₄), all four methods put the way from the gaseous precursor to the film too far uphill, by a mean 1.6 to 1.9 eV a molecule (47% to 57% of the mean size). Their spread doesn't show this error, and how it's shared among the steps is unknown.", "A random 75 early fragments were searched again, about three times as hard and from another seed. In rev-vdW-DF2 that found a state over 0.1 eV lower (3% of a mean formation energy) in 6 of them, by at most 0.8 eV. The larger ones among them had had about 50 to 65 starts on PET-MAD, where later ones have 112."], "first_starts_that_became_something_else_on_PET-MAD": {"Ti(CH3)* + CH2*": 4, "Ti(CH2)* + CH3*": 3}, "formation_energy_eV": {"reaction": "Ti(solid) + 2 CH4(g) → Ti(CH2)(CH3)* + 1.5 H2(g)", "rev-vdW-DF2": 0.77, "r²SCAN+rVV10": 0.77, "optB88-vdW": 0.78, "RPBE": 1.54, "range": "0.77 eV, 80% of their mean size (0.01 eV without RPBE)", "signs": "agree"}, "in_rev-vdW-DF2": {"bonded": "Ti to 4 Si and 2 Ti; C to 1 Si and 1 Ti; C to 1 Si", "bonds_to_the_slab_Å": {"Ti1–Si(s)": [2.56, 2.57, 2.68, 3.01], "Ti1–Ti(s)": [2.61, 3.07], "C2–Si(s)": [1.85], "C2–Ti(s)": [2.42], "C5–Si(s)": [2.11]}, "own_bonds_Å": {"Ti1–C2": 2.18, "C2–H3": 1.11, "C2–H4": 1.11, "Ti1–C5": 2.25, "C5–H6": 1.11, "C5–H7": 1.1, "C5–H8": 1.11}, "bader_charge_e": -0.65, "bader_charges_e": {"Ti1": 1.17, "C2": -1.27, "H3": 0.01, "H4": 0.03, "C5": -0.67, "H6": 0.0, "H7": 0.07, "H8": 0.01}, "work_function_eV": {"clean": 4.68, "with_it": 4.04}, "d_band_centre_of_the_bonded_atoms_when_clean_eV": 1.08, "largest_move_of_a_slab_atom_Å": 0.61, "wavenumbers_cm-1": "105 156 167 205 209 226 250 363 403 420 572 578 628 633 733 1156 1283 1360 1392 2806 2814 2864 2902 3007", "poses_and_their_eV_above_it_on_the_structures_mesh": [["Ti to 4 Si and 2 Ti; C to 1 Si and 1 Ti; C to 1 Si", 0.0], ["Ti to 3 Si and 2 Ti; C to 1 Si and 1 Ti", 0.12], ["Ti to 4 Si and 2 Ti; C to 1 Si and 1 Ti; C to 1 Si", 0.13], ["Ti to 4 Si and 1 Ti; C to 1 Si", 0.45]], "structure_Å": "Ti1 0.00 0.00 0.64; C2 1.67 -1.28 1.20; H3 1.22 -1.12 2.21; H4 2.77 -1.19 1.33; C5 -1.49 0.86 2.10; H6 -0.56 1.27 2.55; H7 -2.30 1.44 2.55; H8 -1.67 -0.19 2.40; Ti(s) -0.38 0.18 -1.93; Ti(s) 2.58 -0.57 -0.92; Si(s) -1.19 -2.07 -0.57; Si(s) 1.49 1.74 -0.53; Si(s) 1.14 -2.76 0.24; Si(s) -2.02 1.50 0.15"}, "run_times": ["a search for a fragment's poses with the learned potential PET-MAD (80 atoms): 546 s on 16 vCPUs (Intel Xeon).", "relaxations with a learned potential, and not DFT (80 atoms): 15 s on one shared H100.", "rev-vdW-DF2 relaxation of a slab, 6 runs (72 to 80 atoms): 25 to 215 s each on 16 vCPUs (AMD EPYC, Intel Xeon).", "rev-vdW-DF2 single point on a slab, with a search for lower electronic states, 3 runs (72 to 80 atoms): 15 to 187 s each on 16 vCPUs (AMD EPYC).", "r²SCAN+rVV10 single point on a slab, with a search for lower electronic states, 2 runs (72 to 80 atoms): 68 to 283 s each on 16 vCPUs (AMD EPYC, Intel Xeon).", "optB88-vdW single point on a slab, with a search for lower electronic states, 2 runs (72 to 80 atoms): 23 to 31 s each on 16 vCPUs (AMD EPYC).", "RPBE single point on a slab, with a search for lower electronic states, 2 runs (72 to 80 atoms): 27 to 31 s each on 16 vCPUs (AMD EPYC).", "rev-vdW-DF2 force constants of an adsorbate by finite differences in the DFT code, 2 runs (80 atoms): 239 to 372 s each on 16 vCPUs (AMD EPYC, Intel Xeon)."]}